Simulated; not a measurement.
{"formula": "FrMgCoF6", "space_group": "Imma", "property": "band gap", "method": {"name": "HSE06, without phonons or spin–orbit coupling, but for the values that name the coupling", "program": "dft", "known_error": "In our tests on 44 magnetic insulators of 3d metals, HSE06 missed the measured gap, mostly an edge of absorption, by 0.7 eV on average, and was usually too wide."}, "notes": ["Excitations within a partly filled d shell can absorb light far below this gap.", "That is with the moments along c, and is only an estimate, since a magnet's band edges may be other states in the two methods.", "Coordinates of k are in the reciprocal axes of the conventional cell.", "The remaining notes are on the crystal's structure and ground state.", "Nearly all the compounds of Fr from which the hull is built are copies of like elements' compounds, so a missing competing phase is likelier than usual.", "r²SCAN+U can choose the wrong magnetic order, or give one to a crystal that really has none."], "values": {"band_gap_eV": 4.16, "gap_type": "indirect, but nearly direct", "valence_top_at": "Γ", "conduction_bottom_at": "zone-boundary point k = (0.5, 0, 0.5)", "least_direct_gap_eV": 4.18, "least_direct_gap_at": "zone-boundary point k = (0, 0, 1)", "band_gap_with_spin_orbit_eV": 4.11, "sizes_of_the_largest_moments_within_atomic_spheres_μB": {"Co": 3.21, "F": 0.1}}, "structure": {"cell": {"a": 7.357, "b": 7.284, "c": 10.258}, "sites": [["Fr", "4e", 0, 0.25, 0.6311], ["Mg", "4a", 0, 0, 0], ["Co", "4c", 0.25, 0.25, 0.25], ["F", "4e", 0, 0.25, 0.3162], ["F", "4e", 0, 0.25, 0.9347], ["F", "16j", 0.1949, 0.0617, 0.1293]], "relaxed_in": "r²SCAN+U (U = 2.3 eV on Co)", "starting_structure": "a guess, made by putting other elements into another crystal's structure, with its cell estimated from like compounds, by learned potentials and a fit to DFT's volumes"}, "ground_state": {"method": "r²SCAN+U", "program": "dft", "energy_above_hull_meV_per_atom": 0, "band_gap_eV": 2.53, "band_gap_with_spin_orbit_eV": 2.47, "magnetic_order": "antiferromagnetic"}, "notes_on_the_results": {"notes": ["The gap with spin–orbit coupling is HSE06's, less the 0.05 eV that the coupling takes from the gap in r²SCAN+U on this structure."]}, "run_times": {"this_property": ["HSE06 single point with band energies (18 atoms, 3×3×3 k-mesh, bands at 6 k-points, spin-polarised): 57 s on 32 vCPUs (Intel Xeon)."]}}